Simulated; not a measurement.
{"formula": "PdZn2", "space_group": "Cmcm", "property": "optical response and colour of a metal", "method": {"name": "r²SCAN", "program": "dft", "known_error": "In our tests on 21 metals, its reflectance near 633 nm missed the measured one by 4 percentage points in the median, but by 19 to 28 in copper, TiN and AuAl₂, and in an earlier test by 38 in VN."}, "notes": ["The spectrum is that of independent particles, without local fields or spin–orbit coupling. The free electrons' damping isn't calculated, but taken as 0.1 eV. The transitions between bands are smeared by 0.1 eV, and their lifetimes, which would smooth peaks and dips, are left out.", "A reflectance is a flat surface's at normal incidence, and the colour is that of its mirror reflection in daylight. They and ε are means over polarisations. The film is free-standing and has that mean ε, and the sunlight is AM1.5G. The sphere is far smaller than the wavelength, and a value for a range is a mean over photon energy. The dip is the lowest clear local minimum from 390 to 750 nm, and its place is only rough.", "The lowest plasmon is taken as the first energy at which ε₁ rises through zero with an ε₂ under 2, or under 5 if that zero is sharp. The strongest peak of energy loss can lie far higher. Over 8 eV ε₁ often grazes zero, so the plasmon can be many eV wide, and another zero could have counted. Its energy hasn't been tested against measurement."], "caution": "The crystal's structure or ground state is in some doubt; see the notes after the results.", "values": {"unscreened_plasma_energy_of_free_electrons_eV": 7.05, "least_unscreened_plasma_energy_over_polarisations_eV": 6.0, "polarisation_of_plasmon_and_onset": "along a", "lowest_plasmon_eV": 13.81, "interband_onset_eV": null, "reflectance_percent": {"450 nm": 45, "550 nm": 66, "633 nm": 74, "650 nm": 75}, "permittivity_at_633_nm": {"ε1": -12, "ε2": 9.7}, "dip_in_reflectance": {"wavelength_nm": 410, "reflectance_percent": 40}, "interband_ε2": {"0.5 eV": 71, "0.75 eV": 39, "1 eV": 24, "1.25 eV": 19, "1.5 eV": 14, "2 eV": 8.7, "3 eV": 8.5, "5 eV": 6.9}, "plasmonic_quality_−ε1/ε2_at_633_nm": 1.3, "colour_CIELAB": {"L*": 85, "a*": 2, "b*": 19, "C*": 19}, "sunlight_absorbed_by_an_opaque_piece_percent": 28, "daylight_through_a_10_nm_film_percent": 42, "width_of_hyperbolic_range_eV": 0.0, "absorption_of_a_small_sphere_in_water_um2_per_um3": {"400 to 700 nm": 26, "700 to 1350 nm": 3.1}, "mean_interband_ε2_from_800_to_2500_nm": 30}, "structure": {"cell": {"a": 3.515, "b": 12.197, "c": 3.904}, "sites": [["Pd", "4c", 0, 0.0915, 0.25], ["Zn", "4c", 0, 0.4234, 0.25], ["Zn", "4c", 0, 0.7548, 0.25]], "relaxed_in": "r²SCAN", "starting_structure": "a calculated one from the Open Quantum Materials Database"}, "ground_state": {"method": "r²SCAN", "program": "dft", "energy_above_hull_meV_per_atom": 2, "magnetic_order": "none"}, "notes_on_the_results": {"notes": ["The free electrons' plasma energy is 7.05 eV (8.1 along a, 6.0 along b and 6.9 along c). The plasmon is given for light polarised along a, where the crystal conducts best. That polarisation's ε₁ first rises through zero at 2.90 eV, but with an ε₂ of 6.5 that is too damped to count as a plasmon. The lowest zero that is sharp, or has little loss, is the plasmon at 13.81 eV.", "Up to 8 eV, the mean ε₂ of the transitions between bands has a local peak of 11 at 3.3 eV. For light polarised along a, the ε₂ of the transitions between bands is already over 1 at 0.3 eV, the lowest energy that is looked at, so no onset is given. A clear window, in which it stays under 1 just above the plasmon, is looked for only where the plasmon lies under 5 eV.", "At 633 nm, by axis, ε is −16 + 3.8i along a, −8.3 + 14i along b and −13 + 11i along c. Depending on the polarisation, it reflects 89% along a, 63% along b and 72% along c, a contrast of 27 points by the unrounded values.", "Between 0.5 and 5 eV, a small sphere of it in water absorbs with its most prominent peak at 2.45 eV, where its cross-section for each volume is 39 μm² per μm³ and ε is −4.2 + 4.1i for the polarisation that absorbs most. By 5 eV that cross-section has risen further, to 76. The sphere's plasmon needs ε₁ near −3.5 and a small ε₂.", "From 2.91 eV to 3.26 eV, ε₁ is negative for one polarisation and positive for another, and that is the widest of several such stretches. But to count as hyperbolic it has to be larger in size than ε₂ in both, and no such range is 0.05 eV wide. Within that stretch it comes nearest at 3.01 eV, where ε is 1.2 + 7.6i along a, −1.6 + 10i along b and −0.40 + 8.8i along c.", "The remaining notes are on the crystal's structure and ground state.", "The crystal's relaxation moved far from the starting structure."]}, "run_times": {"this_property": ["r²SCAN single point with independent-particle optics (6 atoms, 672 k-points, 336-point k-mesh for the optics, 81 bands, k·p interpolation between the k-points): 1.8 min on 4 vCPUs (Intel Xeon)."]}}